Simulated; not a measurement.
{"formula": "ZnGa2Al4", "space_group": "P2_1/m", "property": "orbital make-up of the electronic states", "method": {"name": "r²SCAN, with Löwdin's projections of the states", "program": "our DFT code", "known_error": "In our tests on 61 crystals, our DFT code and VASP agreed within 0.05 eV on a centre and 1 point on a share nine times in ten, but another choice of orbitals often changes a share by 10 to 60% of itself, and typically moves a centre by 0.1 eV, or by 0.3 for an early metal's d and 0.7 for a metal's p."}, "notes": ["Our DFT code projects the states on free atoms' orbitals, made orthogonal by Löwdin's method, and our own script averages over energy, so counts and shares are approximate.", "A shell's centre is the mean energy of the middle 80% of its filled states, over all its element's atoms, and its marks are the means around their 10% and 90% points. Its count includes its share of the bonds, so a formally empty shell has one too.", "In our tests against measurement (in arXiv:1505.05245 and arXiv:2007.11150), r²SCAN put the d states of Zn and Cd 1.6 to 3.2 eV too high.", "Energies are from the Fermi level, and states are counted down to −17 eV. A shell may have gaps between its marks, so its centre is a mean and needn't be a level. Weight in a distant band can pull a mark far out, and the centre too.", "Densities of states are of both spins, and are converged to about 5%, except beside narrow peaks and in dips. Those at the Fermi level are averaged over about 0.1 eV, so beside a steep edge they take in its tail.", "The rest of the states lies in shells that aren't named, such as most elements' outer s, or in no orbital, as between the atoms. Most metals' empty p shells aren't projected on, so their neighbours' counts and shares take in part of that weight."], "caution": "The crystal's structure or ground state is in some doubt; see the notes after the results.", "structure": {"cell": {"a": 6.74, "b": 5.617, "c": 6.854, "beta": 114.96}, "sites": [["Zn", "2e", 0.2676, 0.25, 0.0668], ["Ga", "2e", 0.4964, 0.25, 0.4919], ["Ga", "2e", 0.7377, 0.25, 0.9291], ["Al", "2e", 0.0652, 0.25, 0.3325], ["Al", "2e", 0.9362, 0.25, 0.6627], ["Al", "4f", 0.3246, 0.001, 0.7497]], "relaxed_in": "r²SCAN", "starting_structure": "a calculated one from the Alexandria database"}, "values": {"filled_shells": {"Zn 3d": {"electrons_per_atom": 9.9, "centre_eV": -7.78, "lower_mark_eV": -8.0, "upper_mark_eV": -7.4}, "Ga 4s": {"electrons_per_atom": 1.2, "centre_eV": -5.79, "lower_mark_eV": -10.3, "upper_mark_eV": -1.2}, "Ga 4p": {"electrons_per_atom": 2.2, "centre_eV": -4.11, "lower_mark_eV": -8.8, "upper_mark_eV": -0.7}, "Al 3p": {"electrons_per_atom": 2.1, "centre_eV": -4.43, "lower_mark_eV": -9.1, "upper_mark_eV": -0.7}}, "states_at_the_fermi_level_per_eV_per_atom": 0.37, "mean_states_per_eV_per_atom_in_ranges_from_the_fermi_level": {"−1.5 to 0 eV": 0.37, "−0.3 to 0 eV": 0.38, "0 to 0.3 eV": 0.37, "0 to 1.5 eV": 0.37}, "shares_at_the_fermi_level_percent": {"Al 3p": 43, "Ga 4p": 24, "Ga 4s": 7, "Zn 3d": 1, "the rest": 26}, "states_at_the_fermi_level_per_eV_per_atom_of_its_element": {"Zn 3d": 0.013, "Ga 4s": 0.086, "Ga 4p": 0.31, "Al 3p": 0.27}}, "ground_state": {"method": "r²SCAN", "program": "our DFT code", "energy_above_hull_meV_per_atom": 116, "magnetic_order": "none"}, "notes_on_the_results": {"notes": ["Within 1.5 eV of the Fermi level the density of states, per eV and atom and averaged over about 0.1 eV, is highest (0.41) at +1.45 eV. Within 1.5 eV of the Fermi level it is lowest (0.33) at −1.45 eV.", "The remaining notes are on the crystal's structure and ground state.", "The crystal's relaxation moved far from the starting structure.", "Another structure of this formula, one from Alexandria in space group R-3m, lies 50 meV per atom below the crystal."]}, "run_times": {"this_property": ["Our DFT code, r²SCAN single point with density of states (14 atoms, 252 k-points, 1,452-point k-mesh for the density of states): 25 s on 16 vCPUs (AMD EPYC)."]}}